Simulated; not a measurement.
{"formula": "AlOCl", "space_group": "Pmmn", "property": "band gap", "method": {"name": "HSE06, without phonons or spin–orbit coupling, but for the values that name the coupling", "program": "dft"}, "notes": ["HSE06's band edges were sought on its k-mesh, at points where the ground state's bands lie at or near their edges, and where its own levels pointed to a narrower gap. So a place that symmetry doesn't fix is usually taken from those bands, and is only rough.", "Coordinates of k are in the reciprocal axes of the conventional cell."], "values": {"band_gap_eV": 7.42, "gap_type": "indirect", "valence_top_at": "near k = (0.42, 0, 0.5)", "conduction_bottom_at": "Γ", "least_direct_gap_eV": 7.61, "least_direct_gap_at": "Γ", "band_gap_with_spin_orbit_eV": 7.42}, "structure": {"origin_choice": 2, "cell": {"a": 3.142, "b": 3.612, "c": 7.787}, "sites": [["Al", "2a", 0.25, 0.25, 0.1056], ["O", "2b", 0.25, 0.75, 0.0496], ["Cl", "2b", 0.25, 0.75, 0.6797]], "relaxed_in": "r²SCAN+rVV10", "starting_structure": "a calculated one from the Materials Project"}, "ground_state": {"method": "r²SCAN+rVV10", "program": "dft", "energy_above_hull_meV_per_atom": 5, "band_gap_eV": 6.64, "magnetic_order": "none"}, "notes_on_the_results": {"notes": ["Spin–orbit coupling doesn't change the gap in r²SCAN on this structure, and so is taken not to change HSE06's.", "The remaining notes are on the crystal's structure and ground state.", "An estimate puts this formula's other structure higher. It rests on a stored DFT result in the DFT code's r²SCAN, shifted by a fit to the scale of the DFT code's r²SCAN+rVV10. Only the shift depends on a structure that a learned potential relaxed."], "on_the_method": {"known_error": "In our tests on 19 crystals other than halides to which it gave over 6 eV, HSE06 missed the measured gap, mostly an edge of absorption, by 0.65 eV on average, and was usually too narrow."}}, "run_times": {"this_property": ["HSE06 single point with band energies (6 atoms, 64 k-points, bands at 2 k-points): 7 s on 16 vCPUs (AMD EPYC).", "r²SCAN single point, 2 runs (6 atoms): 5 s (100 k-points) and 7 s (400 k-points) on 4 vCPUs (AMD EPYC).", "r²SCAN single point with band energies, 2 runs (6 atoms, 100 k-points): 5 s (bands at 16 k-points) and 7 s (bands at 130 k-points) on 4 vCPUs (AMD EPYC).", "r²SCAN+SOC single point with band energies (6 atoms, 100 k-points, with a search for the band edges over many further k-points): 6 s on 16 vCPUs (AMD EPYC).", "Together these used 5.1 vCPU-minutes.", "Of these, the runs added for a study of the band edges with spin–orbit coupling (methods run: r²SCAN, r²SCAN+SOC) used 3.2 vCPU-minutes.", "A calculation may also rest on runs that weren't added for it."]}}